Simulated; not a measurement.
{"formula": "KPd2F5", "space_group": "Pnma", "property": "lattice thermal conductivity", "of": {"temperature_K": 600}, "method": {"name": "the phonons' Boltzmann equation with three-phonon, four-phonon and isotope scattering but none by spins, and wave-like tunnelling between branches, on forces from r²SCAN", "program": "The DFT code, phono3py 4.13 and FourPhonon 1.3, with our own scripts for the force constants", "known_error": "In our tests near 300 K, some in PBEsol, crystals that were too anharmonic for this method or had imaginary modes came out at 0.3 to 4 times the measured value."}, "notes": ["The crystal is taken as perfectly ordered, and any mixing of its elements on one kind of site, as in a solid solution, would usually lower the conductivity, and greatly if their masses differ widely.", "The forces are those of the antiferromagnetic state that was calculated, at 0 K. Heat that the spins carry is left out, and so is their scattering of phonons. That scattering would lower the lattice's part, above all where the spins are disordered. In our test at 300 K, MnF₂, MnO and MnTe, and NiO and Fe₂O₃ with a U, came out at 0.7 to 1.4 times their measured conductivities, but Cr₂O₃ at 3.4 times.", "An element's sites are numbered in the order in which the structure lists them.", "Wavevectors q are in the reciprocal axes of the conventional cell.", "The remaining notes are on the crystal's structure and ground state.", "r²SCAN can choose the wrong magnetic order, or give one to a crystal that really has none."], "caution": "Some of these results are doubtful; see the notes after them.", "structure": {"cell": {"a": 6.122, "b": 7.465, "c": 10.635}, "sites": [["K", "4c", 0.0146, 0.25, 0.3684], ["Pd", "4a", 0, 0, 0], ["Pd", "4c", 0.194, 0.25, 0.7145], ["F", "4c", 0.0464, 0.25, 0.099], ["F", "8d", 0.1838, 0.0674, 0.5808], ["F", "8d", 0.2101, 0.0562, 0.8405]], "relaxed_in": "r²SCAN", "starting_structure": "a calculated one from the Materials Project"}, "values": {"conductivity_W_per_m_K": null}, "ground_state": {"method": "r²SCAN", "program": "dft", "energy_above_hull_meV_per_atom": 2, "magnetic_order": "antiferromagnetic"}, "notes_on_the_results": {"notes": ["The conductivity isn't settled, since in displacements as large as thermal motion's at 600 K the cubic forces are 33.7% of the harmonic ones, and we trust force constants of the lattice at rest only up to 30%. The fitted force constants give no imaginary phonon.", "Its phonons' widths are on average 18.0% of their frequencies, counting none as over 100%, where we trust this perturbation theory only up to 8%. Without four-phonon scattering, whose calculated rates are unsure once they are so high, the mean width would be 10.1%. The solution itself came to 0.72 W/(m K), as a mean over directions. That and the figures below may be far off, and count as no values. In our tests, crystals that were too anharmonic mostly came out at 0.4 to 0.9 times their measured conductivities, but CuI at 4 times. The force constants were fitted to the forces in 46 randomly displaced supercells, with Born charges found by perturbation theory with PBEsol+U, on the crystal as relaxed in that, with a U of 3.5 eV on Pd.", "By direction, the solution came to 0.41 W/(m K) along a, 0.88 along b and 0.86 along c.", "The heat capacity is 2.63 MJ/(m³ K). In displacements as large as classical thermal motion's, the cubic forces are 34% of the harmonic ones. The strongest bonds set that figure, which says little of a loosely held atom. Over all the modes, most of which carry little heat, the phonons' widths are on average 18.0% of their frequencies, and would be 10.1% without four-phonon scattering. Four-phonon collisions make 33% of the scattering of those that carry the heat.", "Half of the heat is carried by phonons below 36 cm⁻¹, and nine tenths below 316, in a spectrum that reaches 562. Half is carried by free paths of over 1.8 nm, in modes that hold 1.2% of the heat capacity. Half is carried by phonons that are faster than 1.6 km/s, and half by those that live longer than 0.98 ps. These medians follow whichever modes still carry the heat, so more scattering can raise them. Those figures are of the mean over directions. In the worst one, half of the heat is carried by modes that hold 0.44% of the heat capacity, and the carriers' velocities have a median component that way of 1.2 km/s, and their lifetimes a median of 1.8 ps. In the best, those are 1.1%, 1.4 km/s and 0.64 ps.", "By frequency, in steps of 50 cm⁻¹ from zero, the shares of the heat are 62, 13, 5, 3, 1, 4, 4, 2, 1 and 2%, with 4% above 500. By branch, counted from the lowest at each wavevector, the first 6 carry 21, 23, 5, 9, 3 and 3%, and the other 90 together 36%.", "These are the 8 modes with the largest shares of the heat on this mesh of 175 wavevectors, each with its number of equivalent wavevectors, its frequency, speed and lifetime, and their joint share: branch 2 at q = (0, 0, 1/5), ×2, 14 cm⁻¹, 2.2 km/s, 22 ps, 5.3%; branch 2 at q = (0, 1/5, 0), ×2, 21 cm⁻¹, 2.2 km/s, 9.2 ps, 3.6%; branch 2 at q = (1/7, 1/5, 0), ×4, 23 cm⁻¹, 2.1 km/s, 6.4 ps, 3.4%; branch 1 at q = (1/7, 0, 1/5), ×4, 17 cm⁻¹, 1.8 km/s, 8.3 ps, 2.9%; branch 2 at q = (1/7, 1/5, 1/5), ×8, 26 cm⁻¹, 1.9 km/s, 3.5 ps, 2.6%; branch 1 at q = (1/7, 1/5, 1/5), ×8, 22 cm⁻¹, 1.7 km/s, 3.2 ps, 2.0%; branch 4 at q = (0, 0, 1/5), ×2, 24 cm⁻¹, 3.8 km/s, 2.7 ps, 1.9%; branch 1 at q = (0, 0, 1/5), ×2, 8 cm⁻¹, 1.3 km/s, 24 ps, 1.9%. The modes nearest Γ also stand for the longer waves that the mesh misses, so their shares, and those of the lowest frequencies, depend on the mesh. The four-phonon rates are sampled at random, so the lifetime and share of a mode that is scattered mostly that way can be far off.", "It would be 23% higher without four-phonon scattering, the same with one isotope of each element, and the same by relaxation times, which treat every collision as resisting the flow. Tunnelling between modes gives 62% of it, or 0.45 W/(m K), which is left out of the shares of the heat above. Our own correction for the longest sound waves, which phono3py's mesh samples poorly, gives 5% of the conductivity. In grains of 100 nm, whose walls scatter every phonon, it is 0.70 W/(m K), or 97% as much. That includes 0.45 W/(m K) of tunnelling, which was calculated again with the walls' scattering added to the modes' widths. Of the heat in those grains, tunnelling aside, half is carried below 39 cm⁻¹ and nine tenths below 332, and the lowest three branches carry 46%. With tunnelling, the conductivity within such a grain is 0.40 W/(m K) along a, 0.86 along b and 0.83 along c. Tunnelling isn't calculated again for the mean values without four-phonon scattering and with one isotope of each element, but is held at 0.45 W/(m K).", "By the fitted force constants, the lowest optical mode at Γ is 7 cm⁻¹, with 55% of its kinetic energy on F (30% on F3 and 19% on F2), 30% on Pd (29% on Pd1) and 15% on K; and the lowest mode of the waves that double the cell, at q = (0, 0, 1/2), is 20 cm⁻¹, moving the atoms mostly along a, with 57% of its kinetic energy on Pd (35% on Pd1 and 22% on Pd2), 32% on F (13% on F2 and 13% on F3) and 11% on K. Under 40 cm⁻¹ the fit can be off by tens of cm⁻¹, and can hide a weak instability. A mode can be low because its atoms are heavy, so these shares needn't show which atom is held most loosely.", "At 600 K its phonons are strongly damped. Heat then also shifts their frequencies, which is left out, and can change the value by a third or more.", "In its harmonic spectrum, by frozen waves, a mode at Γ or on the zone's boundary is too soft, beside the calculation's noise, to be sure of its frequency or that it's real.", "The remaining notes are on the crystal's structure and ground state.", "Without a U, the gap in r²SCAN of a compound with moments on an open d shell can be several times too narrow."]}, "run_times": {"this_property": ["Drawing of randomly displaced supercells: 5 s on 4 vCPUs (Intel Xeon).", "r²SCAN single point, 50 runs (spin-polarised): from 33 s (96 atoms, 2×2×2 k-mesh) to 4.5 min (160 atoms, 9 k-points) on 16 vCPUs, summing to 99 min.", "PBEsol+U single point, 2 runs (32 atoms, 24 k-points, spin-polarised): 19 to 26 s each on 4 vCPUs (AMD EPYC).", "PBEsol+U single point (32 atoms, 90 k-points, spin-polarised): 40 s on 16 vCPUs (Intel Xeon).", "PBEsol+U search for the lowest filling of the orbitals (32 atoms, 8 k-points, spin-polarised, light settings): 19 s on 4 vCPUs (AMD EPYC).", "PBEsol+U relaxation (32 atoms, 24 k-points, spin-polarised, 7 steps): 38 s on 16 vCPUs (AMD EPYC).", "PBEsol+U single point with band energies, 2 runs (32 atoms, 90 k-points, spin-polarised): 53 s (bands at 74 k-points) and 57 s (bands at 50 k-points) on 16 vCPUs.", "PBEsol+U DFPT permittivity and Born charges with their ground state (32 atoms, 36 k-points, further k-points of its own for the field's response, spin-polarised): 3.1 min on 16 vCPUs (Intel Xeon).", "phono3py and FourPhonon, phonon Boltzmann transport with three-phonon scattering and randomly sampled four-phonon processes, after a fit of force constants to given forces (32 atoms, 175 three-phonon q-points): 6.2 min on 16 vCPUs (Intel Xeon).", "Together these used 30 vCPU-hours."]}}